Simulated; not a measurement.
{"formula": "BaSrZnSe3", "space_group": "Pnma", "property": "relaxed structure and formation energy", "method": {"name": "r²SCAN+rVV10", "program": "dft"}, "notes": ["A learned potential took the relaxation's first steps, and DFT finished it. No distortion of lower symmetry was looked for, except any that an order of spins or orbitals brings, so the crystal may be unstable against one.", "The hull is built from a list of measured and predicted phases of these elements, in the same method. Most of those were relaxed by a learned potential and then loosely by DFT, which in a few left the potential's cell as it was.", "A label such as Se1 counts that element's sites, in the structure's order.", "Our list of phases has no other structure of this formula, so none was compared.", "The gap in r²SCAN+rVV10 is typically 20 to 30% too narrow, by our tests."], "structure": {"cell": {"a": 9.254, "b": 4.341, "c": 16.772}, "sites": [["Ba", "4c", 0.0755, 0.25, 0.2057], ["Sr", "4c", 0.2717, 0.25, 0.9566], ["Zn", "4c", 0.1379, 0.25, 0.6337], ["Se", "4c", 0.1886, 0.25, 0.7776], ["Se", "4c", 0.364, 0.25, 0.5594], ["Se", "4c", 0.4962, 0.25, 0.1006]], "relaxed_in": "r²SCAN+rVV10", "before_relaxation": {"source": "a calculated one from the Open Quantum Materials Database", "space_group": "Pnma", "cell": {"a": 9.525, "b": 4.379, "c": 16.864}, "sites": [["Ba", "4c", 0.0768, 0.25, 0.2058], ["Sr", "4c", 0.2794, 0.25, 0.9579], ["Zn", "4c", 0.1374, 0.25, 0.6347], ["Se", "4c", 0.1858, 0.25, 0.7794], ["Se", "4c", 0.3582, 0.25, 0.5588], ["Se", "4c", 0.4974, 0.25, 0.1013]]}}, "values": {"formation_energy_eV_per_atom": -1.852, "energy_above_hull_meV_per_atom": 27, "cohesive_energy_eV_per_atom": 4.18, "band_gap_eV": 2.24, "gap_is_direct": true, "least_direct_gap_eV": 2.24, "density_g_per_cm3": 5.2, "volume_Å3_per_atom": 28.07, "magnetic_order": "none", "dimensions_of_bonding": 3, "is_polar": false, "nearest_neighbours_Å": {"Zn–Se": 2.44, "Sr–Se": 3.04, "Ba–Se": 3.28}, "neighbours": {"Ba": "7 Se at 3.28 to 3.33 Å", "Sr": "7 Se (6 at 3.04 to 3.20 and 1 at 3.78 Å) and 3 Zn (1 at 3.71 and 2 at 3.77 Å)", "Zn": "4 Se (1 at 2.44, 1 at 2.46 and 2 at 2.56 Å) [ZnSe₄ tetrahedron, angles 108 to 116°]", "Se1": "1 Zn at 2.46 Å, 1 Sr at 3.10 Å and 4 Ba (2 at 3.28 and 2 at 3.31 Å)", "Se2": "1 Zn at 2.44 Å, 3 Sr (2 at 3.04 and 1 at 3.78 Å) and 2 Ba at 3.32 Å", "Se3": "2 Zn at 2.56 Å (116° apart), 3 Sr (1 at 3.19 and 2 at 3.20 Å) and 1 Ba at 3.33 Å"}, "shortest_distances_of_other_pairs_Å": {"Ba–Zn": 3.63}, "lowest_mixture_of_other_formulas": [{"formula": "Ba2ZnSe3", "space_group": "Pnma", "share_of_atoms": 0.5, "formation_energy_eV_per_atom": -1.89, "structure_is_from": "the Materials Project"}, {"formula": "SrSe", "space_group": "Fm-3m", "share_of_atoms": 0.333, "formation_energy_eV_per_atom": -2.388, "structure_is_from": "the Materials Project"}, {"formula": "ZnSe", "space_group": "F-43m", "share_of_atoms": 0.167, "formation_energy_eV_per_atom": -0.828, "structure_is_from": "the Materials Project"}], "energy_above_that_mixture_meV_per_atom": 27}, "notes_on_the_results": {"notes": ["Through its 7 Se, Ba shares faces with 2 Ba, edges with 2 Ba, 5 Sr and 4 Zn, and corners with 4 Ba and 3 Sr. Through its 7 Se, Sr shares edges with 5 Ba, 6 Sr and 3 Zn, and corners with 3 Ba and 4 Zn. Through its 4 Se, Zn shares edges with 4 Ba and 3 Sr, and corners with 4 Sr and 2 Zn (Zn–Se–Zn 116°).", "The formation energy is relative to bcc Ba, fcc Sr (ferromagnetic in r²SCAN+rVV10, unlike the real metal; the moments lower that metal by about 8 meV per Sr atom), hcp Zn and trigonal Se.", "No moments survive from a start with parallel spins.", "The band gap is direct, at Γ."], "on_the_method": {"known_error": "On compounds with a large volume per atom in our tests, it missed measured formation enthalpies by 0.06 eV per atom and volumes by 1.7% on average. Its competing phases and elements may have used any of our builds. Put on one zero, their energies agreed within 0.13 meV per atom in nine of ten, but about one magnetic run in fifty ended in another state."}}, "run_times": {"relaxation_and_ground_state": ["The learned potential PET-MAD, first guess at the structure, which DFT may not use (24 atoms): 13 s on 4 vCPUs (AMD EPYC).", "r²SCAN+rVV10 single point, 2 runs (24 atoms): 17 s (16 k-points, spin-polarised) and 18 s (72 k-points) on 16 vCPUs (AMD EPYC).", "r²SCAN+rVV10 relaxation (24 atoms, 16 k-points, 6 steps): 23 s on 16 vCPUs (AMD EPYC).", "r²SCAN+rVV10 single point with band energies (24 atoms, 16 k-points, bands at 45 k-points): 21 s on 16 vCPUs (AMD EPYC).", "r²SCAN+rVV10 single point with band energies (24 atoms, 16 k-points, bands at 4 k-points): 32 s on 4 vCPUs (AMD EPYC).", "Together these used 24 vCPU-minutes."]}}